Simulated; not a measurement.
{"formula": "Sr4Zn2AlSi5", "space_group": "P-6m2", "property": "orbital make-up of the electronic states", "method": {"name": "r²SCAN, with Löwdin's projections of the states", "program": "our DFT code", "known_error": "In our tests on 61 crystals, our DFT code and VASP agreed within 0.05 eV on a centre and 1 point on a share nine times in ten, but another choice of orbitals often changes a share by 10 to 60% of itself, and typically moves a centre by 0.1 eV, or by 0.3 for an early metal's d and 0.7 for a metal's p."}, "notes": ["Our DFT code projects the states on free atoms' orbitals, made orthogonal by Löwdin's method, and our own script averages over energy, so counts and shares are approximate.", "A shell's centre is the mean energy of the middle 80% of its filled states, over all its element's atoms, and its marks are the means around their 10% and 90% points. Its count includes its share of the bonds, so a formally empty shell has one too.", "In our tests against measurement (in arXiv:1505.05245 and arXiv:2007.11150), r²SCAN put the d states of Zn and Cd 1.6 to 3.2 eV too high.", "Energies are from the Fermi level, and states are counted down to −17 eV. A shell may have gaps between its marks, so its centre is a mean and needn't be a level. Weight in a distant band can pull a mark far out, and the centre too.", "Densities of states are of both spins, and are converged to about 5%, except beside narrow peaks and in dips. Those at the Fermi level are averaged over about 0.1 eV, so beside a steep edge they take in its tail.", "The rest of the states lies in shells that aren't named, such as most elements' outer s, or in no orbital, as between the atoms. Most metals' empty p shells aren't projected on, so their neighbours' counts and shares take in part of that weight.", "The empty d shell of Sr is projected on for the shares, and not for the counts.", "The d shell of Sr is wide enough to take in part of the neighbours' states, so its weight at the Fermi level can be too high."], "values": {"filled_shells": {"Zn 3d": {"electrons_per_atom": 10.0, "centre_eV": -7.49, "lower_mark_eV": -7.8, "upper_mark_eV": -7.1}, "Al 3p": {"electrons_per_atom": 2.5, "centre_eV": -3.19, "lower_mark_eV": -8.5, "upper_mark_eV": -0.4}, "Si 3p": {"electrons_per_atom": 3.7, "centre_eV": -2.66, "lower_mark_eV": -6.1, "upper_mark_eV": -0.8}}, "states_at_the_fermi_level_per_eV_per_atom": 0.35, "mean_states_per_eV_per_atom_in_ranges_from_the_fermi_level": {"−1.5 to 0 eV": 0.43, "−0.3 to 0 eV": 0.34, "0 to 0.3 eV": 0.34, "0 to 1.5 eV": 0.33}, "shares_at_the_fermi_level_percent": {"Sr 4d": 38, "Si 3p": 35, "Al 3p": 6, "Zn 3d": 1, "the rest": 21}, "states_at_the_fermi_level_per_eV_per_atom_of_its_element": {"Sr 4d": 0.4, "Zn 3d": 0.013, "Al 3p": 0.27, "Si 3p": 0.3}}, "structure": {"cell": {"a": 4.219, "c": 18.664}, "sites": [["Sr", "2g", 0, 0, 0.1329], ["Sr", "2g", 0, 0, 0.3754], ["Zn", "2h", "1/3", "2/3", 0.2539], ["Al", "1e", "2/3", "1/3", 0], ["Si", "1c", "1/3", "2/3", 0], ["Si", "1d", "1/3", "2/3", 0.5], ["Si", "1f", "2/3", "1/3", 0.5], ["Si", "2i", "2/3", "1/3", 0.2526]], "relaxed_in": "r²SCAN", "starting_structure": "a calculated one, made by putting other elements into a structure from the Materials Project or the Crystallography Open Database and relaxing it with the learned potential PET-OMat"}, "ground_state": {"method": "r²SCAN", "program": "our DFT code", "energy_above_hull_meV_per_atom": 41, "magnetic_order": "none"}, "notes_on_the_results": {"notes": ["Within 1.5 eV of the Fermi level the density of states, per eV and atom and averaged over about 0.1 eV, is highest (0.78) at −1.35 eV. It stays above half of that from −2.93 to −1.12 eV, which reaches beyond those 1.5 eV. Within 1.5 eV of the Fermi level it is lowest (0.23) at +1.30 eV."]}, "run_times": {"this_property": ["Our DFT code, r²SCAN single point with density of states, 2 runs (12 atoms, 300 k-points, 1,296-point k-mesh for the density of states): 30 s each on 16 vCPUs (AMD EPYC).", "Of these, the runs added for the analysis of the shells (methods run: r²SCAN) used 8.0 vCPU-minutes.", "Of these, the runs added for the analysis of the Fermi level (methods run: r²SCAN) used 8.0 vCPU-minutes.", "A calculation may also rest on runs that weren't added for it."]}}